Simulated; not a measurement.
{"title": "CH₃Cl breaking its C–Cl bond, on bare Ge(111), with adatoms and rest atoms (2×2)", "sort": "an etchant's dissociation", "process": "chemical etching, by neutral molecules or atoms in a vacuum, with no ions, light or solvent", "equation": "the surface + CH₃Cl(g) → CH₃ (on 1 Ge) + Cl (on 1 Ge)", "notation": "A star marks an atom that is bound to the rest of the solid, a dot a dangling bond, and (g) one molecule or atom in the gas.", "surface": "bare Ge(111), with adatoms and rest atoms (2×2).", "molecules": ["CH₃Cl, chloromethane"], "series": [{"series": "A molecule breaks one of its bonds on a bare surface (the surface: bare Ge(111), with adatoms and rest atoms (2×2))", "what_changes": "the etchant", "here": "CH₃Cl"}, {"series": "A molecule breaks one of its bonds on a bare surface (the etchant: CH₃Cl)", "what_changes": "the surface and its site", "here": "bare Ge(111), with adatoms and rest atoms (2×2)"}], "method": {"slab": "The slab was cut from the bulk crystal, with 3 bilayers, adatoms on T4 sites and an H-capped back. The lowest bilayer and its H are held. For this record DFT relaxed all but the 36 held atoms of the slab's 87 (Ge₇₅H₁₂), in a periodic cell of 13.86 by 13.86 Å at 120° (1.66 nm²) that is 27.5 Å high. The cell's sides and the held atoms' places were set beforehand, with our DFT code, another plane-wave PAW code.", "dft": "Plane-wave PAW DFT in VASP 6.6.1, with a cutoff of 500 eV, a 2×2 mesh of k-points shifted from Γ by 0.5 and 0.5 of a step, Gaussian smearing of 0.01 eV and a dipole correction. Each gas is one molecule in a box, at the same cutoff. The PAW datasets are VASP's C_GW_new, Cl_h, Ge_GW, Ge_d and H_GW, whose projectors are applied in real space on slabs. Of an element's two, the one with the d shell as valence is for its atoms in the bonds that the search named, those that leave, those bound to N, O or F before the step, and a gas's. Structures were converged on r²SCAN+rVV10's own forces, to 0.045 eV/Å unless a doubt says otherwise, by our optimiser, in which a learned potential only chooses the next point. Each energy is then a single point from a fresh start, with its total moment held at a whole number. Where a closed shell on a slab had orbitals that polarise easily, or a narrow gap, a start with opposed moments was tried too, and a triplet if that won, if the gap was narrow or, in r²SCAN+rVV10, if one atom had filled and empty levels close together. A molecule with a small gap was tried at other total moments. Other methods began from r²SCAN+rVV10's moments, and on a slab kept an open shell's total. The lowest state is given, and that search can miss a lower one. The values in HSE06-D3(BJ), rev-vdW-DF2 and RPBE are such single points on r²SCAN+rVV10's structures, and not those methods' own minima or saddles. RPBE has no dispersion term, so can put a state that dispersion binds, as it does a large adsorbed molecule, far too high. Short launches in RPBE start each run, seed its spins, and print the charges of r²SCAN+rVV10's orbitals, which they then hold still. Their energies and forces, of which VASP can warn, aren't used. HSE06's exact exchange is on VASP's coarser grid (PRECFOCK = Fast), which by an estimate puts about 1% of such cases off by 0.02 to 0.05 eV, or over 10% of a small value.", "search": "Paths were searched with the potential PET-MAD (PET-MAD-S 1.6, learned from r²SCAN without spin), with D3(BJ) added. From 4 choices of reacting atoms it relaxed 102 poses with the bonds half made, tried to climb from 16 of them to saddles, and drove the bonds from 10 other starts, and found 20 paths, repeats included. The choices were of these sorts: with only Cl drawn to Ge; with Cl drawn to Ge and C to Ge. 6 of the lowest paths were then tried in DFT. The record gives one that runs downhill from the gas if there is one, and otherwise the lowest, preferring those without side reactions. Each saddle has a negative curvature in DFT, and was followed down on both sides. A lower path, or another reaction altogether, may exist. Any barrier between the gas and the path's start wasn't searched for in DFT. Beside those counts, a second search from 40 new starts, with another learned potential, offered DFT no further path. The lowest product was also sought by a second search, from new starts.", "zero_point_terms": "They are harmonic, from the vibrations of 10 atoms at and around the reacting bonds, with all the others held. DFT's are from central differences of 0.03 Å, which soften the turning of an X–H, so that a free H₂'s or HF's reads up to about 200i cm⁻¹. "}, "known_errors": ["This sort of step hasn't been checked against measurements. Where 17 saddles from the same search were set against experiments, mostly for small molecules on silicon and metals, r²SCAN+rVV10's energy from the gas was off by 0.38 eV on average (70% of their mean size), and too low in 16. These checks, and any counts of repeated searches, are from calculations in our DFT code, another code. The quickest 26 of 28 steps that were searched afresh in both codes had the same sort of outcome, though in one a search found only a part of the path. Their r²SCAN+rVV10 barriers and other energies differed by a mean 0.018 eV (under 2%), and by at most 0.05 eV but for two reaction energies (0.13 and 0.28 eV), whose searches probably found different products. The other 2 weren't compared.", "In a random 44 steps with a whole barrier, a harder search from another seed moved that by a mean 0.04 eV (3%), and lowered no highest saddle by over 0.05 eV, but in two it found only a barrier 0.3 or 0.5 eV (5 or 48%) higher. Of eight with a partial or stray path, it lowered one by 1.05 eV (75% of those barriers' mean). Of 11 with no barrier, it gave a saddle in one. ", "Energies are electronic ones, extrapolated to no smearing, with no zero-point, thermal or entropy terms and no spin–orbit coupling. They hold for this slab and coverage, and the slab's size wasn't varied for this case.", "The usual search tries only some starts, at nearby pairs of sites, so for a dissociation it can miss a much easier route, such as an attack from another side or by a farther atom."], "doubts": ["Some of these results are doubtful; see the notes after them."], "reacting_bonds": {"mechanism_searched": "One C–Cl bond parts. The halves were drawn towards open atoms of the surface, but are free to end anywhere, or to part further.", "site_and_mechanism": "with only Cl drawn to Ge", "bonds_to_break": ["Cl92–C88"], "pairs_that_the_search_drew_together": ["Ge73–Cl92"]}, "outcome": "One saddle was found on the path.", "values": [{"quantity": "barrier", "definition": "The energy of the saddle less that of the adsorbed complex. The path itself starts 0.11 eV above the latter, and no barrier between those two was calculated.", "eV": {"r²SCAN+rVV10": 0.7, "HSE06-D3(BJ)": 0.83, "rev-vdW-DF2": 0.72, "RPBE": 0.71}, "agreement": "The slab's 3 methods with dispersion span 0.13 eV, or 19% of r²SCAN+rVV10's value.", "zero_point_term_to_add_eV": {"r²SCAN+rVV10": -0.03}}, {"quantity": "saddle's energy from the gas", "definition": "The energy of the saddle less that of the reactants apart. It's negative where the saddle lies below the gas's level.", "eV": {"r²SCAN+rVV10": 0.34, "HSE06-D3(BJ)": 0.42, "rev-vdW-DF2": 0.37, "RPBE": 0.88}, "agreement": "The slab's 3 methods with dispersion agree on the sign, and span 0.08 eV, or 24% of r²SCAN+rVV10's value. RPBE, without dispersion, has the same sign as r²SCAN+rVV10.", "zero_point_term_to_add_eV": {"r²SCAN+rVV10": -0.02}}, {"quantity": "reverse barrier", "definition": "The energy of the saddle less that of the path's end.", "eV": {"r²SCAN+rVV10": 2.42, "HSE06-D3(BJ)": 2.54, "rev-vdW-DF2": 2.09, "RPBE": 2.28}, "agreement": "The slab's 3 methods with dispersion span 0.45 eV, or 19% of r²SCAN+rVV10's value.", "zero_point_term_to_add_eV": {"r²SCAN+rVV10": 0.0}}, {"quantity": "largest rise", "definition": "Each method's own largest rise from one state to a later one, between the reactants and the products, among the states that it calculated. In r²SCAN+rVV10 it's from the adsorbed complex to the saddle.", "eV": {"r²SCAN+rVV10": 0.7, "HSE06-D3(BJ)": 0.83, "rev-vdW-DF2": 0.72, "RPBE": 0.88}, "agreement": "The slab's 3 methods with dispersion span 0.13 eV, or 19% of r²SCAN+rVV10's value.", "zero_point_term_to_add_eV": {"r²SCAN+rVV10": -0.03}}, {"quantity": "adsorption energy", "definition": "The energy of the adsorbed complex less that of the reactants apart. It's negative where the gas binds, before it reacts. Only places near the reacting sites were searched.", "eV": {"r²SCAN+rVV10": -0.36, "HSE06-D3(BJ)": -0.41, "rev-vdW-DF2": -0.35, "RPBE": 0.16}, "agreement": "The slab's 3 methods with dispersion agree on the sign, and span 0.06 eV, or 17% of r²SCAN+rVV10's value. RPBE, without dispersion, has the opposite sign to r²SCAN+rVV10.", "zero_point_term_to_add_eV": {"r²SCAN+rVV10": 0.02}}, {"quantity": "reaction energy", "definition": "The energy of the path's end less that of the reactants apart. It's negative where the step releases energy. The product is the minimum in which this path ends, and may not be the lowest.", "eV": {"r²SCAN+rVV10": -2.08, "HSE06-D3(BJ)": -2.12, "rev-vdW-DF2": -1.72, "RPBE": -1.4}, "agreement": "The slab's 3 methods with dispersion agree on the sign, and span 0.40 eV, or 19% of r²SCAN+rVV10's value. RPBE, without dispersion, has the same sign as r²SCAN+rVV10.", "zero_point_term_to_add_eV": {"r²SCAN+rVV10": -0.02}}], "rate_constants": {"about": "log₁₀ of rates in s⁻¹ over one saddle at one site, by harmonic transition-state theory. Each takes its method's energies, and r²SCAN+rVV10's quantum vibrations of the atoms that the zero-point terms cover, with those under 50 cm⁻¹ raised to that. The spread is that of the methods with dispersion. It isn't the whole error, since tunnelling, other paths, anharmonic motion and the other atoms' entropy are left out. None is given where a barrier is too low for the theory, or from a molecule that the method binds by under 3kT. They haven't been checked against measurements, and aren't rates of growth or etching.", "tables": [{"of": "From the gas over the saddle. It's for a free site and an ideal gas at 1 Torr, and holds while adsorbed molecules mostly desorb again. None is given where they would mostly fill the site.", "rates": [{"celsius": 25, "log10_per_second": {"r²SCAN+rVV10": -4.0, "HSE06-D3(BJ)": -5.3, "rev-vdW-DF2": -4.5, "RPBE": -13.1}, "spread_in_decades": 1.3}, {"celsius": 250, "log10_per_second": {"r²SCAN+rVV10": -1.3, "HSE06-D3(BJ)": -2.1, "rev-vdW-DF2": -1.6, "RPBE": -6.5}, "spread_in_decades": 0.8}, {"celsius": 600, "log10_per_second": {"r²SCAN+rVV10": 0.3, "HSE06-D3(BJ)": -0.1, "rev-vdW-DF2": 0.2, "RPBE": -2.8}, "spread_in_decades": 0.4}]}, {"of": "From the adsorbed complex over the saddle. The molecule can desorb instead, so this doesn't rank gases by how readily they react.", "rates": [{"celsius": 25, "log10_per_second": {"r²SCAN+rVV10": 0.1, "HSE06-D3(BJ)": -2.2, "rev-vdW-DF2": -0.3, "RPBE": null}, "spread_in_decades": 2.3}, {"celsius": 250, "log10_per_second": {"r²SCAN+rVV10": 5.0, "HSE06-D3(BJ)": 3.7, "rev-vdW-DF2": 4.7, "RPBE": null}, "spread_in_decades": 1.3}, {"celsius": 600, "log10_per_second": {"r²SCAN+rVV10": 7.6, "HSE06-D3(BJ)": 6.8, "rev-vdW-DF2": 7.4, "RPBE": null}, "spread_in_decades": 0.8}]}, {"of": "Backwards from the path's end over the saddle. ", "rates": [{"celsius": 25, "log10_per_second": {"r²SCAN+rVV10": -28.5, "HSE06-D3(BJ)": -30.7, "rev-vdW-DF2": -23.0, "RPBE": -26.2}, "spread_in_decades": 7.7}, {"celsius": 250, "log10_per_second": {"r²SCAN+rVV10": -10.9, "HSE06-D3(BJ)": -12.1, "rev-vdW-DF2": -7.8, "RPBE": -9.6}, "spread_in_decades": 4.3}, {"celsius": 600, "log10_per_second": {"r²SCAN+rVV10": -1.5, "HSE06-D3(BJ)": -2.3, "rev-vdW-DF2": 0.3, "RPBE": -0.7}, "spread_in_decades": 2.6}]}]}, "notes": ["A separate search over sites and conformers found no product of this equation alone that lies more than 0.05 eV below this path's."], "states": {"about": "All of these are r²SCAN+rVV10's, unless a key names another method. An atom's number is its place in the cell, and a bonded neighbour is any atom within about 1.3 times the sum of the covalent radii, which at a saddle can be a mere contact. Energies count from the surface before the step, with any arriving gas far away. An imaginary wavenumber is from DFT's curvature along a direction that the optimiser's model gave, so its size is roughly a lower limit. Stiff vibrations are the harmonic ones above 1300 cm⁻¹, of the atoms around the reacting bonds alone. A slab's gap and edges are those of the whole thin slab at its k-points, surface states and underside included, so they aren't the material's own. Those points omit Γ, so they can overstate even the slab's gap, and serve only to compare states. Where a molecule has no bound empty level, its LUMO is a state of its box. The dipole is the whole cell's, and is positive where its positive end is on top. Bader's charges are left out where their basins were doubtful, and on a slab with covalent bonds between like atoms, where their signs can mislead. Hirshfeld's are on another scale, and are usually several times smaller. ", "in_order": [{"state": "the surface before the step", "is": "a minimum", "bonded_neighbours_Å": {"Ge73": "Ge49 2.59, Ge61 2.63, Ge71 2.63, Ge62 2.64"}, "hirshfeld_charges_e": {"Ge73": 0.07}, "gap_eV": {"r²SCAN+rVV10": 0.59, "HSE06-D3(BJ)": 0.86}, "band_edges_from_the_vacuum_eV": {"r²SCAN+rVV10": {"highest_filled": -4.79, "lowest_empty": -4.2}, "HSE06-D3(BJ)": {"highest_filled": -4.87, "lowest_empty": -4.01}}, "dipole_e_Å": -0.23}, {"state": "the arriving gas", "is": "a molecule of CH₃Cl", "lengths_Å": {"Cl92–C88": 1.78}, "stiff_vibrations_per_cm": [1367, 1470, 1471, 3061, 3165, 3166], "bonded_neighbours_Å": {"C88": "H89 1.09, H90 1.09, H91 1.09, Cl92 1.78", "Cl92": "C88 1.78"}, "hirshfeld_charges_e": {"C88": -0.07, "Cl92": -0.09}, "homo_lumo_gap_eV": {"r²SCAN+rVV10": 7.01, "HSE06-D3(BJ)": 7.53}}, {"state": "the adsorbed complex", "is": "a minimum off the path, the lowest that was found with the gas whole, which may lie at another site", "energy_eV": -0.36, "lengths_Å": {"Cl92–C88": 1.79, "Cl92–Ge71": 3.58, "Cl92–Ge67": 3.68}, "stiff_vibrations_per_cm": [1356, 1456, 1461, 3044, 3145, 3166], "bonded_neighbours_Å": {"Ge67": "Ge54 2.49, Ge58 2.50, Ge55 2.50, Ge74 2.64", "Ge71": "Ge49 2.49, Ge58 2.50, Ge59 2.50, Ge73 2.63", "C88": "H90 1.09, H91 1.09, H89 1.09, Cl92 1.79", "Cl92": "C88 1.79"}, "hirshfeld_charges_e": {"Ge67": 0.0, "Ge71": -0.01, "C88": -0.07, "Cl92": -0.03}, "gap_eV": {"r²SCAN+rVV10": 0.59, "HSE06-D3(BJ)": 0.86}, "dipole_e_Å": -0.09}, {"state": "the path's start", "is": "a minimum", "energy_eV": -0.25, "lengths_Å": {"Cl92–C88": 1.79, "Ge73–Cl92": 3.16}}, {"state": "the saddle", "is": "a saddle", "energy_eV": 0.34, "lengths_Å": {"Cl92–C88": 2.19, "Ge73–Cl92": 2.58}, "imaginary_wavenumber_per_cm": 432, "stiff_vibrations_per_cm": [1368, 1381, 3101, 3287, 3307], "bonded_neighbours_Å": {"Ge73": "Cl92 2.58, Ge71 2.62, Ge62 2.62, Ge61 2.72, Ge49 2.72", "C88": "H90 1.08, H91 1.08, H89 1.08, Cl92 2.19", "Cl92": "C88 2.19, Ge73 2.58"}, "hirshfeld_charges_e": {"Ge73": 0.1, "C88": -0.06, "Cl92": -0.12}, "gap_eV": {"r²SCAN+rVV10": 0.57, "HSE06-D3(BJ)": 0.84}, "dipole_e_Å": -0.28}, {"state": "the path's end", "is": "a minimum", "energy_eV": -2.08, "lengths_Å": {"Cl92–C88": 4.8, "Ge73–Cl92": 2.2}, "stiff_vibrations_per_cm": [1434, 1436, 3029, 3124, 3128], "bonded_neighbours_Å": {"Ge73": "Cl92 2.20, Ge62 2.63, Ge71 2.63, Ge61 2.64, Ge49 2.85", "C88": "H89 1.09, H90 1.09, H91 1.09, Ge63 1.98", "Cl92": "Ge73 2.20"}, "hirshfeld_charges_e": {"Ge73": 0.12, "C88": -0.19, "Cl92": -0.2}, "gap_eV": {"r²SCAN+rVV10": 0.53, "HSE06-D3(BJ)": 0.8}, "dipole_e_Å": -0.43, "other_bonds_since_the_reactants": "Ge63–C88 formed"}]}, "structures": {"about": "Positions in Å of the reacting groups and the atoms that hold them, with the vacuum along +z. The minima and saddles are r²SCAN+rVV10's. The slab is periodic in its plane, so two bonded atoms may be printed a cell apart.", "the path's start": "Ge49 2.32 0.03 13.63; Ge61 3.42 -1.90 14.77; Ge62 3.41 1.92 14.81; Ge63 -0.01 4.03 15.48; Ge71 0.12 0.01 14.80; Ge73 2.32 -0.01 16.24; C88 0.99 2.24 18.61; H89 0.66 2.84 19.46; H90 1.69 2.80 17.99; H91 0.15 1.89 18.02; Cl92 1.85 0.80 19.26", "the saddle": "Ge49 2.32 0.01 13.62; Ge61 3.40 -1.87 14.80; Ge62 3.39 1.89 14.81; Ge63 -0.01 4.03 15.35; Ge71 0.15 0.02 14.82; Ge73 2.29 0.07 16.34; C88 0.78 2.68 17.52; H89 0.46 3.33 18.32; H90 1.70 2.92 17.00; H91 0.06 2.02 17.07; Cl92 1.73 1.07 18.65", "the path's end": "Ge49 2.31 0.03 13.59; Ge61 3.37 -1.82 14.85; Ge62 3.39 1.83 14.88; Ge63 0.00 4.00 15.00; Ge71 0.21 -0.02 14.88; Ge73 2.32 0.01 16.44; C88 0.01 3.97 16.97; H89 -0.43 4.89 17.37; H90 1.03 3.87 17.33; H91 -0.57 3.11 17.32; Cl92 2.28 0.08 18.64"}, "notes_on_the_results": {"doubts": ["The (2×2) pattern is a model of the real face's larger c(2×8) reconstruction."]}, "run_times": ["search for the step's paths with the learned potential PET-MAD and D3(BJ) (92 atoms): 2,368 s on 16 vCPUs (AMD EPYC).", "starts for a second search with the learned potential PET-MAD and D3(BJ) (92 atoms): 340 s on 8 vCPUs (AMD EPYC).", "searches for saddles and their ends with a learned potential, and not DFT (92 atoms): 181 s on one shared H100.", "r²SCAN+rVV10 relaxation in VASP, with the learned potential PET-MAD choosing the steps, 8 runs (87 to 92 atoms): 611 to 2,197 s each on 32 vCPUs (AMD EPYC, Intel Xeon).", "r²SCAN+rVV10 single point in VASP, after a rough start in RPBE, 11 runs (87 to 92 atoms): 1,689 to 3,937 s each on 32 vCPUs (AMD EPYC, Intel Xeon).", "r²SCAN+rVV10 relaxation of a molecule in VASP, with the learned potential PET-MAD choosing the steps (5 atoms): 103 s on 8 vCPUs (AMD EPYC).", "r²SCAN+rVV10 single point of a molecule in VASP, after a rough start in RPBE (5 atoms): 135 s on 8 vCPUs (AMD EPYC).", "r²SCAN+rVV10 search for saddles and their ends in VASP, with the learned potential PET-MAD choosing the steps (92 atoms): 51,506 s on 32 vCPUs (Intel Xeon).", "search for the lowest product with the learned potential PET-MAD and D3(BJ) (92 atoms): 292 s on 16 vCPUs (AMD EPYC).", "first guesses at the step's saddles with the learned potential PET-MAD and D3(BJ) (92 atoms): 215 s on 16 vCPUs (AMD EPYC).", "relaxations with a learned potential, and not DFT (92 atoms): 41 s on one shared H100.", "checks of the proposed structures with the learned potential PET-MAD and D3(BJ) (92 atoms): 12 s on 8 vCPUs (Intel Xeon).", "rev-vdW-DF2 single point of a molecule in VASP, after a rough start in RPBE (5 atoms): 41 s on 8 vCPUs (AMD EPYC).", "RPBE single point of a molecule in VASP, after a rough start in RPBE (5 atoms): 19 s on 8 vCPUs (AMD EPYC).", "HSE06-D3(BJ) single point of a molecule in VASP, after a rough start in RPBE (5 atoms): 31 s on 8 vCPUs (AMD EPYC).", "a single point in VASP, with no result as it ran out of memory, 3 runs: 508 to 607 s each on 16 vCPUs (AMD EPYC, Intel Xeon).", "rev-vdW-DF2 single point in VASP, after a rough start in RPBE, 3 runs (87 to 92 atoms): 770 to 1,315 s each on 32 vCPUs (AMD EPYC).", "RPBE single point in VASP, after a rough start in RPBE, 4 runs (87 to 92 atoms): 600 to 814 s each on 16 vCPUs (AMD EPYC, Intel Xeon).", "HSE06-D3(BJ) single point in VASP, after a rough start in RPBE, 4 runs (87 to 92 atoms): 1,058 to 1,988 s each on 32 vCPUs (AMD EPYC, Intel Xeon).", "rev-vdW-DF2 single point in VASP, after a rough start in RPBE (92 atoms): 1,379 s on 16 vCPUs (AMD EPYC).", "r²SCAN+rVV10 force constants by finite differences in VASP, 4 runs (87 to 92 atoms): 5,699 to 13,280 s each on 32 vCPUs (AMD EPYC, Intel Xeon).", "r²SCAN+rVV10 force constants by finite differences in VASP (5 atoms): 600 s on 8 vCPUs (AMD EPYC)."]}